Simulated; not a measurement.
{"formula": "BeCdSn2As4", "space_group": "I-4", "property": "surface energy and band edges", "of": {"face": "(1 2 1)", "terminations": ["Sn, with As at 0.41 Å beneath it as cut", "As, with Sn at 0.48 Å beneath it as cut"]}, "method": {"name": "r²SCAN+rVV10 on a slab, with HSE06 for the band edges that are marked so", "program": "dft", "known_error": "We haven't tested such a face's values against measurement."}, "notes": ["The slab's two sides differ, so its energy and stress are their means, and any pair of numbers is in the order of the terminations.", "The slab is bare and stoichiometric. A learned potential (PET-OMat) chose its cut and starting positions, from which r²SCAN+rVV10 relaxed it, with its middle held. A reconstruction may have been missed.", "The remaining notes are on the crystal's structure and ground state.", "With spin–orbit coupling a gap in r²SCAN+rVV10 is usually too narrow, so it needn't be nearer the real one than the gap without."], "caution": "Some of these results are doubtful; see the notes after them.", "structure": {"cell": {"a": 5.817, "c": 11.733}, "sites": [["Be", "2a", 0, 0, 0], ["Cd", "2c", 0, 0.5, 0.25], ["Sn", "2b", 0, 0, 0.5], ["Sn", "2d", 0, 0.5, 0.75], ["As", "8g", 0.2238, 0.2248, 0.8854]], "relaxed_in": "r²SCAN+rVV10", "starting_structure": "a calculated one from the Open Quantum Materials Database", "slab": {"atoms": 56, "thickness_A": 17.8, "surface_cell": {"a": 7.16, "b": 10.91, "gamma": 90.4}}}, "values": {"mean_surface_energy_J_per_m2": 0.77, "ionisation_energy_eV": null, "electron_affinity_eV": null, "mean_tensile_surface_stress_averaged_over_directions_N_per_m": 0.5, "outer_atoms_move_out_from_slab_middle_A": [{"Sn": -0.23}, {"As": -0.31}]}, "ground_state": {"method": "r²SCAN+rVV10", "program": "dft", "energy_above_hull_meV_per_atom": 22, "magnetic_order": "none"}, "notes_on_the_results": {"notes": ["Once relaxed, the slab seems to have an electric field inside, which tilts its levels from one face to the other. So its levels are unreliable, and aren't given as values.", "Relaxing forms new As–As bonds of 2.47 Å.", "It moves As atoms by up to 1.2 Å, so the values are of a face that has rearranged, and may no longer end as it was cut.", "The cut breaks 3.8 Cd–As (2.61 Å), 3.8 Sn–As (2.60 to 2.64 Å) and 2.6 Be–As (2.28 Å) bonds per nm², for the two new faces together.", "The values leave out spin–orbit coupling, which takes the crystal's gap from 0.49 to 0.39 eV, and can move both band edges.", "Another cut of this face gives 0.82 J/m², as the mean of its two sides.", "The remaining notes are on the crystal's structure and ground state.", "In r²SCAN+rVV10, a gap as narrow as this crystal's is often half the real one, or less."]}, "run_times": {"this_property": ["The learned potential PET-OMat, first guess at the structure, which DFT may not use (8 atoms): 11 s on 4 vCPUs (AMD EPYC).", "The learned potential PET-OMat, screening and relaxations of candidate slabs, 3 runs (at most 128 atoms): from 60 s (1 face) to 8.2 min (14 faces) on 16 vCPUs, summing to 11 min.", "r²SCAN+rVV10 single point, 35 runs: from 11 s (8 atoms, 168 k-points) to 8.6 min (64 atoms, 50 k-points, cell with vacuum) on 16 vCPUs (Intel Xeon), summing to 92 min.", "r²SCAN+rVV10 single point, 2 runs (8 atoms): 53 s (140 k-points) and 54 s (150 k-points) on 4 vCPUs (Intel Xeon).", "r²SCAN+rVV10 relaxation in a fixed cell, 9 runs (cell with vacuum): from 1.7 min (48 atoms, 8 k-points, 6 steps) to 6.4 min (64 atoms, 21 k-points, 6 steps) on 16 vCPUs, summing to 34 min.", "r²SCAN+rVV10 single point with band energies, 3 runs (cell with vacuum): from 3.2 min (56 atoms, 12 k-points, bands at 17 k-points) to 7.7 min (112 atoms, 6 k-points, bands at 14 k-points) on 16 vCPUs (Intel Xeon), summing to 17 min.", "r²SCAN+rVV10 single point with band energies, 2 runs (8 atoms, bands at 1 k-point): 16 s (75 k-points) and 20 s (5×5×5 k-mesh) on 4 vCPUs (Intel Xeon).", "HSE06 single point with band energies (8 atoms, 75 k-points, bands at 1 k-point): 22 s on 16 vCPUs (Intel Xeon).", "HSE06 single point, 4 runs (cell with vacuum): from 4.1 min (40 atoms, 6 k-points) to 20 min (80 atoms, 4 k-points) on 16 vCPUs (Intel Xeon), summing to 47 min.", "Together these used 54 vCPU-hours.", "These runs were for 7 cuts of its faces together."]}}